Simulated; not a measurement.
{"formula": "CmZrO4", "space_group": "R-3m", "property": "relaxed structure and formation energy", "method": {"name": "r²SCAN", "program": "dft", "known_error": "On compounds of Pa to Cm in our tests, with or without rVV10, it missed over 50 measured formation enthalpies by 0.07 to 0.08 eV per atom and 147 volumes by 2.2% on average."}, "notes": ["DFT took every step of the relaxation. No distortion of lower symmetry was looked for, except any that an order of spins or orbitals brings, so the crystal may be unstable against one.", "The values with spin–orbit coupling rest on a further run, with no atom moved and the spins started along c. All the others leave it out. With Pa to Cm we haven't tested the coupling's effect on the formation energy against measurement, and it can differ much between functionals and between programs.", "The hull is built from a list of measured and predicted phases of these elements, in the same method. Most of those were relaxed by a learned potential and then loosely by DFT, which in a few left the potential's cell as it was.", "In our tests the cohesive energies of 22 transition metals missed by 0.4 eV per atom on average, and a compound carries its elements' errors in proportion.", "In our tests the cohesive energies of Th to Cm missed by up to 1 eV per atom.", "The density takes Cm's mass number as 247.", "A label such as O1 counts that element's sites, in the structure's order.", "Nearly all the compounds of Cm from which the hull is built are copies of like elements' compounds, so a missing competing phase is likelier than usual.", "A partly filled 5f shell has several states in r²SCAN, and a calculation can end in one that is up to 0.1 eV per atom above the lowest, with another gap and another ranking of the magnetic orders.", "The moments on curium are the spins alone, without the orbital moment, which opposes the spin and is usually as large or larger. The real moments on curium, and their order, may be quite different, or they may vanish.", "Curium has no stable isotope, so this crystal is radioactive.", "r²SCAN can choose the wrong magnetic order, or give one to a crystal that really has none."], "values": {"formation_energy_eV_per_atom": -3.329, "energy_above_hull_meV_per_atom": 55, "cohesive_energy_eV_per_atom": 6.8, "band_gap_eV": 0.24, "gap_is_direct": false, "least_direct_gap_eV": 0.35, "density_g_per_cm3": 9.25, "volume_Å3_per_atom": 12.04, "magnetic_order": "antiferromagnetic", "kind_of_order_is_decided_in_this_method": true, "net_moment_μB_per_formula_unit": 0.0, "formation_energy_with_spin_orbit_eV_per_atom": -3.356, "band_gap_with_spin_orbit_eV": 0.27, "dimensions_of_bonding": 3, "is_polar": false, "nearest_neighbours_Å": {"Zr–O": 2.15, "Cm–O": 2.31}, "neighbours": {"Cm": "8 O (6 at 2.31 and 2 at 2.33 Å) [CmO₈ cube]", "Zr": "8 O (2 at 2.15 and 6 at 2.25 Å) [ZrO₈ cube]", "O1": "3 Zr at 2.25 Å and 1 Cm at 2.33 Å", "O2": "1 Zr at 2.15 Å and 3 Cm at 2.31 Å"}, "shortest_distances_of_other_pairs_Å": {"Cm–Zr": 3.69, "Cm–Cm": 3.74, "Zr–Zr": 3.74}, "lowest_mixture_of_other_formulas": [{"formula": "ZrO2", "space_group": "P2_1/c", "share_of_atoms": 0.5, "formation_energy_eV_per_atom": -3.742, "structure_is_from": "the Materials Project"}, {"formula": "CmO2", "space_group": "Fm-3m", "share_of_atoms": 0.5, "formation_energy_eV_per_atom": -3.026}], "energy_above_that_mixture_meV_per_atom": 55}, "structure": {"cell": {"a": 3.735, "c": 17.934}, "sites": [["Cm", "3a", 0, 0, 0], ["Zr", "3b", 0, 0, 0.5], ["O", "6c", 0, 0, 0.13], ["O", "6c", 0, 0, 0.3802]], "relaxed_in": "r²SCAN", "before_relaxation": {"source": "a guess, made by putting other elements into another crystal's structure, with its cell estimated from like compounds, by learned potentials and a fit to DFT's volumes", "space_group": "R-3m", "cell": {"a": 3.74, "c": 18.006}, "sites": [["Cm", "3a", 0, 0, 0], ["Zr", "3b", 0, 0, 0.5], ["O", "6c", 0, 0, 0.1302], ["O", "6c", 0, 0, 0.3797]]}}, "notes_on_the_results": {"notes": ["Through its 8 O, Cm shares edges with 6 Cm and 6 Zr. Through its 8 O, Zr shares edges with 6 Cm and 6 Zr.", "The formation energy is relative to antiferromagnetic distorted double hcp Cm, ω-Zr (lower in r²SCAN than its usual form) and O₂ molecules.", "Another structure of this formula, one built by analogy with a form of CeZrO₄, in space group P4/nbm, lies 1 meV per atom above the crystal, which counts as a tie, and its volume is about 2% larger.", "The relaxed crystal is itself among the listed phases, one built by analogy with a form of CeZrO₄.", "Its gap is called direct or indirect in the zone of the magnetic cell, which is 4 times as large as the crystal's primitive cell and folds its bands. r²SCAN puts the filled 5f levels of curium too high and the empty ones too low, so the real gap may be much wider than r²SCAN's, as it was by 1.5 to 2 eV in our tests of three dioxides.", "Spin–orbit coupling changes the gap by at most a third, and on average narrows the direct gaps by under a third of the least one, so the bands are taken not to be inverted by it."]}, "run_times": {"relaxation_and_ground_state": ["r²SCAN single point, 9 runs (spin-polarised): from 8 s (6 atoms, 108 k-points) to 45 s (12 atoms, 128 k-points, light settings) on 4 vCPUs (Intel Xeon), summing to 4.3 min.", "r²SCAN single point, 6 runs (spin-polarised): from 16 s (24 atoms, 64 k-points, light settings) to 99 s (24 atoms, 400 k-points) on 16 vCPUs, summing to 3.9 min.", "r²SCAN relaxation, 3 runs (spin-polarised, 7 steps): from 35 s (6 atoms, 500 k-points) to 3.6 min (12 atoms, 800 k-points) on 16 vCPUs, summing to 6.7 min.", "r²SCAN single point with band energies, 4 runs (24 atoms, spin-polarised): from 21 s (40 k-points, bands at 13 k-points) to 2.3 min (400 k-points, bands at 164 k-points) on 16 vCPUs, summing to 4.9 min.", "r²SCAN+SOC single point with band energies, 2 runs (24 atoms, 40 k-points): 3.1 min (bands at 13 k-points) and 18 min (with a search for the band edges over many further k-points) on 16 vCPUs.", "Together these used 10 vCPU-hours."]}}